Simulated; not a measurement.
{"formula": "Cs2RuO2F4", "space_group": "C2/m", "property": "orbital make-up of the electronic states", "method": {"name": "r²SCAN, with Löwdin's projections of the states", "program": "our DFT code", "known_error": "In our tests on 61 crystals, our DFT code and VASP agreed within 0.05 eV on a centre and 1 point on a share nine times in ten, but another choice of orbitals often changes a share by 10 to 60% of itself, and typically moves a centre by 0.1 eV, or by 0.3 for an early metal's d and 0.7 for a metal's p."}, "notes": ["Our DFT code projects the states on free atoms' orbitals, made orthogonal by Löwdin's method, and our own script averages over energy, so counts and shares are approximate.", "A shell's centre is the mean energy of the middle 80% of its filled states, over all its element's atoms, and its marks are the means around their 10% and 90% points. Its count includes its share of the bonds, so a formally empty shell has one too.", "What a shell has below the lowest energy that is counted, as in the 2s bands of N, O and F, is left out, so its count can be short.", "Energies are from the valence-band top, and states are counted down to −12 eV, or −17 for Cs 5p. A shell may have gaps between its marks, so its centre is a mean and needn't be a level. Weight in a distant band can pull a mark far out, and the centre too.", "The shares of the highest filled and the lowest empty state are means over any states that are degenerate with them. Those within 0.3 eV can differ, since a flatter band nearby can outweigh that state.", "The rest of the states lies in shells that aren't named, such as most elements' outer s, or in no orbital, as between the atoms. Most metals' empty p shells aren't projected on, so their neighbours' counts and shares take in part of that weight.", "The empty d shell of Cs isn't projected on, so the other atoms' shares take in part of that weight.", "These states are calculated without spin–orbit coupling, which would split Cs 5p.", "The remaining notes are on the crystal's structure and ground state.", "The gap in r²SCAN is typically 20 to 30% too narrow, by our tests."], "structure": {"cell": {"a": 10.627, "b": 6.347, "c": 4.978, "beta": 90.18}, "sites": [["Cs", "4i", 0.3381, 0, 0.7037], ["Ru", "2a", 0, 0, 0], ["O", "4i", 0.1251, 0, 0.2184], ["F", "8j", 0.0829, 0.2263, 0.7923]], "relaxed_in": "r²SCAN", "starting_structure": "a calculated one from the Alexandria database"}, "values": {"filled_shells": {"Cs 5p": {"electrons_per_atom": 5.9, "centre_eV": -6.23, "lower_mark_eV": -6.8, "upper_mark_eV": -4.8}, "Ru 4d": {"electrons_per_atom": 5.4, "centre_eV": -4.36, "lower_mark_eV": -6.4, "upper_mark_eV": 0.0}, "O 2p": {"electrons_per_atom": 4.5, "centre_eV": -2.89, "lower_mark_eV": -6.0, "upper_mark_eV": -1.7}, "F 2p": {"electrons_per_atom": 5.6, "centre_eV": -3.25, "lower_mark_eV": -5.5, "upper_mark_eV": -2.0}}, "shares_within_0.3_eV_of_the_valence_band_top_percent": {"Ru 4d": 61, "F 2p": 37, "the rest": 2}, "shares_within_0.3_eV_of_the_conduction_band_bottom_percent": {"O 2p": 50, "Ru 4d": 44, "F 2p": 3, "the rest": 3}, "shares_of_the_highest_filled_state_percent": {"Ru 4d": 60, "F 2p": 37, "the rest": 2}, "shares_of_the_lowest_empty_state_percent": {"O 2p": 48, "Ru 4d": 45, "F 2p": 2, "the rest": 5}}, "ground_state": {"method": "r²SCAN", "program": "our DFT code", "energy_above_hull_meV_per_atom": 0, "magnetic_order": "none"}, "notes_on_the_results": {"notes": ["The highest energy at which Cs 5p holds most of the states is −5.71 eV, with no empty range between that and the next filled states."]}, "run_times": {"this_property": ["Our DFT code, r²SCAN single point with density of states (9 atoms, 5×5×5 k-mesh, 1,100-point k-mesh for the density of states): 22 s on 16 vCPUs (Intel Xeon)."]}}